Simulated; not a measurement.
{"formula": "Mg5SeS4", "space_group": "I4/mmm", "property": "surface energy and band edges", "of": {"face": "(1 1 2)", "termination": "half a plane of MgSe, with MgS at 0.53 Å beneath it as cut"}, "method": {"name": "r²SCAN on a slab, with HSE06 for the band edges that are marked so", "program": "dft", "known_error": "In our tests on ten faces, ionisation energies were on average 0.4 eV off in HSE06 and 0.8 in r²SCAN, and up to 1.1 and 1.7 too low (MgO), and seven faces' affinities 0.3 and 0.4 eV off on average, and up to 0.9 and 1.2; the surface energy is untested."}, "notes": ["The cut leaves half of one plane on each side, and a face that ends in a whole plane can have very different values.", "The cut breaks 12.8 Mg–S (2.63 to 2.68 Å) and 4.3 Mg–Se (2.63 to 2.72 Å) bonds per nm², for the two new faces together.", "The slab is bare and stoichiometric. A learned potential (PET-OMat) chose its cut and starting positions, from which r²SCAN relaxed it, with its middle held. A reconstruction may have been missed.", "The remaining notes are on the crystal's structure and ground state.", "The gap in r²SCAN is typically 20 to 30% too narrow, by our tests."], "structure": {"cell": {"a": 3.722, "c": 26.274}, "sites": [["Mg", "2a", 0, 0, 0], ["Mg", "4e", 0, 0, 0.2003], ["Mg", "4e", 0, 0, 0.3964], ["Se", "2b", 0, 0, 0.5], ["S", "4e", 0, 0, 0.1018], ["S", "4e", 0, 0, 0.2989]], "relaxed_in": "r²SCAN", "starting_structure": "a calculated one from the Alexandria database", "slab": {"atoms": 120, "thickness_A": 15.5, "surface_cell": {"a": 5.26, "b": 26.8, "gamma": 90.0}}}, "values": {"surface_energy_J_per_m2": 0.54, "ionisation_energy_eV": 5.56, "electron_affinity_eV": 2.34, "ionisation_energy_hse06_eV": 5.87, "electron_affinity_hse06_eV": 2.36, "gap_at_face_eV": 3.22, "tensile_surface_stress_averaged_over_directions_N_per_m": 1.0, "outer_atoms_move_out_from_slab_middle_A": {"Mg": -0.04, "Se": 0.33}}, "ground_state": {"method": "r²SCAN", "program": "dft", "energy_above_hull_meV_per_atom": 13, "magnetic_order": "none"}, "notes_on_the_results": {"notes": ["Another cut of this face gives 0.54 J/m², as the mean of its two sides."]}, "run_times": {"this_property": ["The learned potential PET-OMat, first guess at the structure, which DFT may not use (10 atoms): 8 s on 4 vCPUs (Intel Xeon).", "The learned potential PET-OMat, screening and relaxations of candidate slabs, 3 runs (at most 128 atoms): from 31 s (1 face) to 3.1 min (14 faces) on 16 vCPUs, summing to 4.6 min.", "r²SCAN single point, 11 runs: from 5 s (10 atoms, 36 k-points, cell with vacuum) to 41 s (40 atoms, 8 k-points, cell with vacuum) on 4 vCPUs, summing to 3.0 min.", "r²SCAN single point, 7 runs (cell with vacuum): from 23 s (60 atoms, 8 k-points) to 53 s (120 atoms, 4 k-points) on 16 vCPUs (AMD EPYC), summing to 4.1 min.", "r²SCAN relaxation in a fixed cell, 2 runs (25 k-points, cell with vacuum): 10 s (10 atoms, 3 steps) and 20 s (20 atoms, 2 steps) on 4 vCPUs (AMD EPYC).", "r²SCAN relaxation in a fixed cell, 6 runs (cell with vacuum): from 27 s (40 atoms, 8 k-points, 4 steps) to 78 s (120 atoms, 4 k-points, 4 steps) on 16 vCPUs (AMD EPYC), summing to 4.8 min.", "r²SCAN single point with band energies, 4 runs (cell with vacuum): from 12 s (20 atoms, 36 k-points, bands at 23 k-points) to 2.3 min (120 atoms, 4 k-points, bands at 13 k-points) on 16 vCPUs (AMD EPYC), summing to 4.8 min.", "r²SCAN single point with band energies, 2 runs (10 atoms, bands at 1 k-point): 7 s (25 k-points) and 7 s (49 k-points) on 4 vCPUs (AMD EPYC).", "HSE06 single point with band energies (10 atoms, 25 k-points, bands at 4 k-points): 13 s on 16 vCPUs (AMD EPYC).", "HSE06 single point, 3 runs (cell with vacuum): from 22 s (10 atoms, 16 k-points) to 3.4 min (40 atoms, 3 k-points) on 16 vCPUs (AMD EPYC), summing to 6.6 min.", "HSE06 single point (80 atoms, 3 k-points, cell with vacuum): 66 min on 32 vCPUs (AMD EPYC).", "Together these used 42 vCPU-hours.", "These runs were for 4 cuts of its faces together."]}}